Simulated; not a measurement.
{"formula": "Cu3CdFe4O12", "space_group": "Im-3", "property": "plasma frequency and Fermi velocity", "method": {"name": "r²SCAN+U (U = 3 eV on Cu and 2.5 eV on Fe)", "program": "The DFT code and BoltzTraP2 26.3.1", "known_error": "In our tests on 28 metals, its plasma frequencies missed the measured ones by 13% in the median and were mostly too high, most of all in the magnets Fe and FeSn, at 1.7 and 2.6 times the measured."}, "notes": ["BoltzTraP2 interpolated the bands from 499 irreducible k-points. The sums over the Fermi surface are at 300 K, without spin–orbit coupling, averaged over magnetic domains. The plasma frequency is Drude's, unscreened. All electrons are taken to have one mean free path λ, which isn't calculated. Correlations that make electrons heavier are left out.", "These figures depend on the U, and this method can leave a real Mott insulator metallic.", "These are the figures of the magnetic order that is given, and can change much with that order.", "The remaining notes are on the crystal's structure and ground state.", "r²SCAN+U can choose the wrong magnetic order, or give one to a crystal that really has none."], "caution": "Some of these results are doubtful; see the notes after them.", "values": {"plasma_frequency_eV": 0.99, "rms_fermi_velocity_1e5_m_per_s": 2.1, "resistivity_times_mean_free_path_1e-16_ohm_m2": 109, "spin_polarisation_of_current_percent": 100}, "structure": {"cell": {"a": 7.344}, "sites": [["Cu", "6b", 0, 0.5, 0.5], ["Cd", "2a", 0, 0, 0], ["Fe", "8c", 0.25, 0.25, 0.25], ["O", "24g", 0, 0.1698, 0.3131]], "relaxed_in": "r²SCAN+U (U = 3 eV on Cu and 2.5 eV on Fe)", "starting_structure": "a calculated one from the Open Quantum Materials Database"}, "ground_state": {"method": "r²SCAN+U", "program": "dft", "energy_above_hull_meV_per_atom": 74, "magnetic_order": "ferrimagnetic"}, "notes_on_the_results": {"notes": ["The mean plasma frequency is 0.99 eV for the majority spin and 0.00 eV for the minority spin, which add in squares. In these sums the two spins have 0.08 and 0.00 states per eV and atom. With one relaxation time, the current's spin polarisation is 100%, in favour of the majority spin.", "In this method it has few carriers, whose number rests on a slight overlap of the bands, so these figures are only rough.", "The remaining notes are on the crystal's structure and ground state.", "In its magnetic order, a distortion strains the crystal by up to 0.4% and shifts atoms by up to 0.02 Å, which is averaged out in the structure that is given.", "The crystal comes out as a metal with its U, which suits insulators: a U favours moments, and an order of charges or orbitals that would open a gap can be missed."]}, "run_times": {"this_property": ["r²SCAN+U single point with band energies, 6 runs (20 atoms, 8×8×8 k-mesh, spin-polarised): from 36 s (bands at 69 k-points) to 75 s (bands at 320 k-points) on 16 vCPUs (AMD EPYC), summing to 5.8 min.", "BoltzTraP2, band interpolation and Boltzmann transport, 3 runs (20 atoms, 8 bands): from 6 s (69 irreducible k-points) to 11 s (499 irreducible k-points) on 4 vCPUs (Intel Xeon), summing to 24 s.", "Together these used 94 vCPU-minutes."]}}